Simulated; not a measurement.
{"fragment": "NH2", "formula": "H2N", "covered_by": "F*, 8 in the cell, or 7.8 a nm²", "face": "Ir(111)", "about": "Part of a network of reactions for the thermal atomic layer deposition of Ir on itself. The slab was cut from the crystal at rev-vdW-DF2's lattice (a = 3.859 Å), and is 11.1 Å thick, with its lowest 67% of atoms held. In rev-vdW-DF2's tests of this slab with Cl, CO and an adatom, a finer k-mesh than the energies' moved an energy of adsorption by up to 0.02 eV (1.0%), a wider cell (where the site was the same) by 0.05 eV (2.3%), and more held layers by 0.06 eV (2.9%), where the percentages are of those energies' mean size.", "method": "Plane-wave PAW DFT in our DFT code. rev-vdW-DF2 made the structures and vibrations, from starts that learned potentials proposed, and r²SCAN+rVV10, optB88-vdW and RPBE are single points on those structures. optB88-vdW is close kin to rev-vdW-DF2, so their agreement shows little. RPBE has no dispersion, so it binds large fragments too weakly, to the slab and to each other. A star marks what is adsorbed. Energies are electronic, with no zero-point energy unless they say so. PET-MAD ran with D3 dispersion. The slab is Ir96, with its lowest 64 atoms held, in a cell of 1.03 nm² by 27.5 Å, with a dipole correction. Its k-mesh is 2×2 shifted for structures and 3×3 shifted for energies, which are extrapolated from a Gaussian smearing of 0.2 eV. Each energy had a search for lower electronic states. rev-vdW-DF2's also tested for a magnet, and the other methods have spin only where it found one. In a bond or a structure the slab's atoms are marked (s) and the layer's (l), and z is from the slab's highest atom under the layer alone. Atoms count as bonded within 1.22 times the sum of their covalent radii plus 0.1 Å, and hollows of different stacking aren't told apart. Wavenumbers are with the slab held still, so by the reduced mass the stretch of a bond to one of its atoms is too low, by up to about half where that atom is much the lighter. The layer is held still too, so the stretch of a heavy atom's bond to one of its light atoms can be several times too low. The layer's copies are spectators, and whatever the equation names is added to them. Every structure has that same count, which stay whole on the slab but are arranged anew, and its energy is taken against the layer alone, as its own search arranged it, which needn't be the lowest way. What is added can squeeze the spectators into the rest of a small cell, which can cost more than on a wide face at this coverage. Only a metal atom that is added, bare or in a complex, may bond to spectators, and not if one of its ligands is their like. Any other bond to one counts as another species, and so as another step. Whether such a layer would form, or last at a process's temperature, isn't tested here.", "the_layer_alone_in_rev-vdW-DF2": {"copies_by_their_bonds": {"F to 1 Ir": 8}}, "known_errors": ["Against 9 binding energies of H, O and small molecules on Ru, Rh and Ir, derived from measurements, the mean absolute error was 0.33 eV (29% of the mean size) in rev-vdW-DF2, 0.49 (43%) in r²SCAN+rVV10, 0.33 (29%) in optB88-vdW and 0.29 (25%) in RPBE. In rev-vdW-DF2, all of them were too strong. RPBE's error is mostly that of NH₃ and two alkanes, which it binds too weakly or not at all. In rev-vdW-DF2, 7 differences between them of over 0.2 eV (0.61 on average) were 25% off, and 100% had the right sign. So rev-vdW-DF2 missed our pass mark (0.2 eV and 25%, with differences under 50% off and 85% right in sign). Trends between faces are barely tested. No measured case had a halogen, a precursor or a large ligand, or was on Mo or a compound.", "That check is of clean faces. Among spectators only two values were checked, water's binding among O on Ru and CO's barrier to burning among O on Rh (with 0.44 of a layer, against the measured 0.5), and the mean absolute error was 0.18 eV (20% of the mean size) in rev-vdW-DF2, 0.33 (37%) in r²SCAN+rVV10, 0.18 (21%) in optB88-vdW and 0.27 (30%) in RPBE. These are too few for a pass.", "A lower arrangement may exist. A fragment that is no step's reactant has seldom had such a start.", "Of 161 random states and tops on covered faces, a search twice as long from another seed found one lower by over 0.1 eV for 29 (18%), by 1.12 eV at most, and only a higher one for 25. It found one for 1 of the 2 that had none.", "In 14 random cases with no spin in the narrower cells, VASP's r²SCAN+rVV10 gave the saddles' heights over their two ends within 0.008 eV of this program's on average (1.0% of their mean size), and 0.04 eV at worst."], "search": "The learned potential PET-MAD relaxed 72 starts, and then 32 changes to the lowest. Some were set aside, as it bonded to a spectator (7 starts); a spectator rose out of contact with the slab (2 starts). Another learned potential relaxed the lowest again. DFT relaxed 3 of the proposed structures.", "reaction": "NH3(g) → NH2* + 0.5 H2(g)", "its_energy_eV": {"covered": {"rev-vdW-DF2": -1.06, "r²SCAN+rVV10": -1.19, "optB88-vdW": -1.04, "RPBE": -0.39, "range": "0.80 eV, 87% of their mean size (0.15 eV without RPBE)", "signs": "agree"}, "clean": {"rev-vdW-DF2": -0.5, "r²SCAN+rVV10": -0.61, "optB88-vdW": -0.47, "RPBE": 0.08}}, "rise_from_the_clean_face_eV": {"rev-vdW-DF2": -0.56, "r²SCAN+rVV10": -0.59, "optB88-vdW": -0.57, "RPBE": -0.47, "range": "0.12 eV, 22% of their mean size (0.03 eV without RPBE)", "signs": "agree"}, "in_rev-vdW-DF2": {"bonded": "N to 2 Ir", "bonded_on_the_clean_face": "N to 2 Ir", "bonds_to_the_slab_Å": {"N1–Ir(s)": [2.07, 2.08]}, "own_bonds_Å": {"N1–H2": 1.04, "N1–H3": 1.04}, "bader_charge_e": -0.03, "bader_charges_e": {"N1": -0.99, "H2": 0.48, "H3": 0.48}, "work_function_eV": {"the_layer_alone": 7.64, "with_it": 7.26}, "wavenumbers_cm-1": "340 393 552 901 922 947 1457 3109 3218", "to_the_nearest_spectators_Å": ["H2–F(l) 1.70", "H3–F(l) 1.74", "H3–F(l) 2.99"], "structure_Å": "N1 0.00 0.00 1.62; H2 -0.77 -0.42 2.18; H3 0.75 0.45 2.17; Ir(s) 0.64 -1.22 0.07; Ir(s) -0.69 1.08 0.00; F(l) -2.18 -1.32 1.92; F(l) 2.31 1.19 1.92; F(l) 0.67 3.43 1.90"}, "run_times": ["a search for a fragment's layers with the learned potential PET-MAD (118 atoms): 2,085 s on 16 vCPUs (AMD EPYC).", "anneals by molecular dynamics, and relaxations with a learned potential, and not DFT (104 atoms): 139 s on one shared H100.", "relaxations with a learned potential, and not DFT, 2 runs (104 to 107 atoms): 1 to 2 s each on one shared H100.", "rev-vdW-DF2 relaxation of a slab in our DFT code, 7 runs (104 to 107 atoms): 63 to 324 s each on 16 vCPUs (AMD EPYC, Intel Xeon).", "rev-vdW-DF2 single point on a slab in our DFT code, with a search for lower electronic states, 3 runs (104 to 107 atoms): 214 to 500 s each on 16 vCPUs (AMD EPYC, Intel Xeon).", "a search for a fragment's poses with the learned potential PET-MAD (99 atoms): 102 s on 16 vCPUs (AMD EPYC).", "a search for a fragment's poses among spectators with the learned potential PET-MAD (107 atoms): 257 s on 16 vCPUs (AMD EPYC).", "r²SCAN+rVV10 single point on a slab in our DFT code, with a search for lower electronic states, 2 runs (104 to 107 atoms): 203 to 245 s each on 16 vCPUs (AMD EPYC).", "optB88-vdW single point on a slab in our DFT code, with a search for lower electronic states, 2 runs (104 to 107 atoms): 80 to 173 s each on 16 vCPUs (AMD EPYC, Intel Xeon).", "RPBE single point on a slab in our DFT code, with a search for lower electronic states, 2 runs (104 to 107 atoms): 52 to 232 s each on 16 vCPUs (AMD EPYC, Intel Xeon).", "rev-vdW-DF2 force constants of an adsorbate by finite differences in our DFT code (107 atoms): 1,559 s on 16 vCPUs (Intel Xeon)."]}